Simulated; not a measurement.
{"formula": "Hf8FeCo2", "space_group": "C2/m", "property": "Bader charges", "method": {"name": "r²SCAN, with Bader's analysis of the density", "program": "our DFT code", "known_error": "In our tests on over 100 crystals, our DFT code's and VASP's mean charges of an element differed by 0.01 e in the median, and by about 0.3 e at most, in perchlorates, where our DFT code's match a calculation with all the electrons."}, "notes": ["Sites are numbered by element in the order of the structure's list, and are given only where an element's atoms differ by 0.05 e or more.", "A Bader charge is not an oxidation state: in a salt it's usually smaller, and in an alloy it also counts how the atoms share the space.", "Our own script averages the atoms' charges, and gives any maximum of the density on a bond between two like atoms of a non-metal or metalloid to those atoms.", "Electrons between the atoms, as in an electride, count as an atom's unless the density has a maximum there.", "The values leave out spin–orbit coupling.", "The remaining notes are on the crystal's structure and ground state.", "r²SCAN puts the magnetic metals Cr, Fe and Co too low in energy beside many of their compounds, so one that has been made can seem unstable, most of all where that element is among its competing phases.", "r²SCAN can give a metal moments that are too large, or that the real one lacks, and can choose the wrong order."], "values": {"mean_charges_e": {"Hf": 0.8, "Fe": -2.06, "Co": -2.16}, "charges_of_unlike_sites_e": {"Hf1": 0.34, "Hf2": 1.0, "Hf3": 0.9, "Hf4": 0.95}, "mean_basin_volumes_Å3": {"Hf": 17.7, "Fe": 23.2, "Co": 21.0}}, "structure": {"cell": {"a": 15.259, "b": 4.575, "c": 6.02, "beta": 100.58}, "sites": [["Hf", "4i", 0.0889, 0, 0.4441], ["Hf", "4i", 0.1676, 0, 0.9643], ["Hf", "4i", 0.3056, 0, 0.6752], ["Hf", "4i", 0.4651, 0, 0.2433], ["Fe", "2a", 0, 0, 0], ["Co", "4i", 0.2956, 0, 0.2683]], "relaxed_in": "r²SCAN", "starting_structure": "a calculated one from the Alexandria database"}, "ground_state": {"method": "r²SCAN", "program": "our DFT code", "energy_above_hull_meV_per_atom": 107, "magnetic_order": "antiferromagnetic"}, "run_times": {"this_property": ["Our DFT code, r²SCAN single point with Bader charges (22 atoms, 270 k-points, spin-polarised): 13 min on 16 vCPUs (Intel Xeon)."]}}